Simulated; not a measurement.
{"material": "Mo(110) on NbB(010) (CrB structure)", "family": "metal films on borides", "design": {"metal": "Mo(110)", "substrate": "NbB(010)"}, "interface": "Mo(110) on NbB(010) (CrB structure)", "metal_structure": "bcc", "model": "A clean film on a clean face, at 0 K. It is strained to a common cell with at least six of its atoms to a layer, and never to a smaller one or a multiple of that, even where the two lattices match, so it usually meets the face at many different sites. The work of adhesion is the work to part them, or twice the metal's surface energy if that is less. The contact angle follows from it by the Young–Dupré equation.", "method": "r²SCAN+rVV10 with PAW at 450 eV, in the DFT code. The learned potential PET-MAD searched for the face's reconstruction and the film's placing, and DFT relaxed the lowest that it found, with the ceramic's lower half held and the film's outer layers rigid. There is no dipole correction. Each material's crystal and surface energy, and an insulator's band edges, were calculated once beforehand, and aren't among this design's timed runs.", "check_against_measurements": {"summary": "The work of adhesion was compared with published wetting, mostly read at second hand (Samsonov 1973, Passerone 2006 and 2007, and others). Nearly all is of liquid drops, whose works were divided by 0.78, the median ratio of the liquids' measured tensions to the calculated surface energies. On 18 pairs, changes were 1.21 J/m² off, against 1.36 for predicting none. All 18 were calculated to wet fully, though 13 were measured at over 90°, perhaps on oxidised faces. Each value is then twice the metal's surface energy, whatever the substrate. With one disputed pair, Cu on TiB₂, the method is no better than predicting no change. The height is unchecked. Those pairs are all on TiB₂, ZrB₂ and HfB₂, so the other borides are unchecked, as are films of Sb, Bi and compounds.", "properties": {"work of adhesion": {"bar": "missed, with an error in a change of 1.21 J/m² where at most 0.45 was allowed, and 55% of signs right where 80% were needed", "least_change_taken_as_resolved": "1.3 J/m²"}}}, "work_of_adhesion_J_per_m2": 4.95, "work_to_part_J_per_m2": 4.95, "work_to_part_before_sides_relax_J_per_m2": 5.41, "work_to_part_by_PET_MAD_J_per_m2": 4.38, "contact_angle_degrees": 62, "metal_surface_energy_J_per_m2": 3.37, "ceramic_surface_energy_mean_of_both_faces_J_per_m2": 3.72, "first_layer_above_highest_ceramic_atom_angstrom": 2.25, "first_layer_to_nearest_ceramic_atom": {"Mo–Nb": {"least_angstrom": 2.56, "mean_angstrom": 2.72}, "Mo–B": {"least_angstrom": 2.88, "mean_angstrom": 3.39}}, "in_the_top_angstrom_of_a_cell_of_the_bare_face": "1 Nb and 1 B", "area_angstrom2": 41.7, "film_principal_strains": [0.0331, -0.0381], "angle_as_laid_between_film_shortest_in_plane_bond_and_face_shortest_repeat_degrees": 11.8, "k_mesh": [6, 3, 1], "crystals": ["NbB is indexed in Cmcm, with a = 3.293 Å, b = 8.729 Å, c = 3.163 Å, as DFT relaxed it. It started from the Crystallography Open Database's entry 1511254, which PET-MAD relaxed first."], "structure_relaxed_by_PET_MAD": {"cell_angstrom": [[-3.293, 3.163, 0.0], [-6.586, -6.326, 0.0], [0.0, 0.0, 26.921]], "elements": ["Nb", "Nb", "Nb", "Nb", "B", "B", "B", "B", "B", "B", "B", "B", "Nb", "Nb", "Nb", "Nb", "Nb", "Nb", "Nb", "Nb", "B", "B", "B", "B", "B", "B", "B", "B", "Nb", "Nb", "Nb", "Nb", "Mo", "Mo", "Mo", "Mo", "Mo", "Mo", "Mo", "Mo", "Mo", "Mo", "Mo", "Mo", "Mo", "Mo", "Mo", "Mo", "Mo", "Mo", "Mo", "Mo", "Mo", "Mo", "Mo", "Mo"], "positions_angstrom": [[-3.293, -0.792, 5.5], [-6.586, -0.792, 5.5], [-6.586, -3.955, 5.5], [-3.293, 2.371, 5.5], [-4.94, -2.373, 6.255], [-8.233, -2.373, 6.255], [-1.647, 0.79, 6.255], [-4.94, 0.79, 6.255], [-4.939, -0.791, 7.205], [-4.939, -3.954, 7.205], [-8.232, -3.954, 7.205], [-1.646, -0.791, 7.205], [-3.293, -2.372, 7.985], [-6.586, -2.372, 7.985], [-6.586, -5.535, 7.985], [-3.293, 0.791, 7.985], [-4.935, -0.778, 9.84], [-4.934, -3.944, 9.815], [-8.238, -3.96, 9.816], [-1.65, -0.799, 9.841], [-3.291, -2.365, 10.64], [-6.587, -2.366, 10.579], [-6.584, -5.539, 10.58], [-3.294, 0.786, 10.642], [-3.293, -0.79, 11.566], [-6.587, -0.783, 11.562], [-6.585, -3.953, 11.544], [-3.292, 2.365, 11.564], [-4.99, -2.409, 12.38], [-8.23, -2.371, 12.342], [-1.592, 0.831, 12.378], [-4.941, 0.79, 12.488], [-4.933, 0.793, 15.062], [-7.626, 1.396, 14.83], [-7.079, -1.248, 14.572], [-9.873, -0.788, 14.486], [-9.372, -3.488, 14.573], [-5.532, 3.354, 14.83], [-3.793, 1.879, 17.02], [-6.58, 2.373, 17.068], [-6.072, -0.296, 17.016], [-8.798, 0.245, 16.857], [-8.224, -2.371, 16.774], [-10.944, -1.824, 16.859], [-4.934, 0.79, 19.198], [-7.678, 1.317, 19.198], [-7.13, -1.319, 19.198], [-9.874, -0.792, 19.198], [-9.325, -3.428, 19.198], [-5.483, 3.426, 19.198], [-3.836, 1.844, 21.421], [-6.581, 2.371, 21.421], [-6.032, -0.265, 21.421], [-8.776, 0.262, 21.421], [-8.227, -2.373, 21.421], [-10.972, -1.846, 21.421]]}, "structure_relaxed_by_DFT": {"cell_angstrom": [[-3.293, 3.163, 0.0], [-6.586, -6.326, 0.0], [0.0, 0.0, 26.921]], "elements": ["Nb", "Nb", "Nb", "Nb", "B", "B", "B", "B", "B", "B", "B", "B", "Nb", "Nb", "Nb", "Nb", "Nb", "Nb", "Nb", "Nb", "B", "B", "B", "B", "B", "B", "B", "B", "Nb", "Nb", "Nb", "Nb", "Mo", "Mo", "Mo", "Mo", "Mo", "Mo", "Mo", "Mo", "Mo", "Mo", "Mo", "Mo", "Mo", "Mo", "Mo", "Mo", "Mo", "Mo", "Mo", "Mo", "Mo", "Mo", "Mo", "Mo"], "positions_angstrom": [[-3.293, -0.792, 5.5], [-6.586, -0.792, 5.5], [-6.586, -3.955, 5.5], [-3.293, 2.371, 5.5], [-4.94, -2.373, 6.255], [-8.233, -2.373, 6.255], [-1.647, 0.79, 6.255], [-4.94, 0.79, 6.255], [-4.939, -0.791, 7.205], [-4.939, -3.954, 7.205], [-8.232, -3.954, 7.205], [-1.646, -0.791, 7.205], [-3.293, -2.372, 7.985], [-6.586, -2.372, 7.985], [-6.586, -5.535, 7.985], [-3.293, 0.791, 7.985], [-4.935, -0.783, 9.863], [-4.939, -3.948, 9.851], [-8.233, -3.96, 9.851], [-1.65, -0.799, 9.863], [-3.295, -2.37, 10.638], [-6.59, -2.367, 10.599], [-6.582, -5.541, 10.6], [-3.291, 0.789, 10.638], [-3.293, -0.791, 11.562], [-6.582, -0.788, 11.576], [-6.586, -3.954, 11.584], [-3.297, 2.369, 11.576], [-4.983, -2.409, 12.387], [-8.232, -2.372, 12.358], [-1.603, 0.827, 12.387], [-4.94, 0.79, 12.467], [-4.937, 0.792, 15.027], [-7.627, 1.38, 14.829], [-7.073, -1.253, 14.585], [-9.877, -0.789, 14.469], [-9.387, -3.49, 14.587], [-5.539, 3.367, 14.831], [-3.806, 1.876, 17.001], [-6.583, 2.374, 17.037], [-6.067, -0.292, 17.0], [-8.793, 0.244, 16.879], [-8.23, -2.371, 16.803], [-10.959, -1.823, 16.88], [-4.936, 0.792, 19.17], [-7.681, 1.319, 19.17], [-7.132, -1.316, 19.17], [-9.876, -0.789, 19.17], [-9.327, -3.425, 19.17], [-5.485, 3.428, 19.17], [-3.839, 1.846, 21.393], [-6.583, 2.374, 21.393], [-6.034, -0.262, 21.393], [-8.778, 0.265, 21.393], [-8.229, -2.371, 21.393], [-10.974, -1.844, 21.393]]}, "run_times": ["search of a film's placings with PET-MAD (56 atoms): 29 s on 16 vCPUs (Intel Xeon).", "r²SCAN+rVV10 relaxation of a slab, 5 runs (24 to 56 atoms): 26 to 157 s each on 16 vCPUs (AMD EPYC, Intel Xeon)."]}